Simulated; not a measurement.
{"formula": "Ba2CeCdS5", "space_group": "Cmc2_1", "property": "band gap", "method": {"name": "HSE06, without phonons or spin–orbit coupling, but for the values that name the coupling", "program": "dft", "known_error": "In our three tests on gaps that end in an empty f level, HSE06 without spin–orbit coupling lay 0 to 1.1 eV above the measured optical gap."}, "notes": ["The change that spin–orbit coupling makes to the gap is from HSE06 made self-consistent with it.", "Coordinates of k are in the reciprocal axes of the conventional cell.", "The remaining notes are on the crystal's structure and ground state.", "r²SCAN leaves the 4f electron of trivalent Ce at the Fermi level, which can make an insulator a metal. A partly filled 4f shell has several states in r²SCAN, and a calculation can end in one that is up to 0.1 eV per atom above the lowest."], "caution": "The crystal's structure or ground state is in some doubt; see the notes after the results.", "structure": {"cell": {"a": 4.214, "b": 17.79, "c": 12.829}, "sites": [["Ba", "4a", 0, 0.1086, 0], ["Ba", "4a", 0, 0.1278, 0.3772], ["Ce", "4a", 0, 0.2086, 0.6738], ["Cd", "4a", 0, 0.4596, 0.2336], ["S", "4a", 0, 0.0568, 0.6294], ["S", "4a", 0, 0.2866, 0.0357], ["S", "4a", 0, 0.3082, 0.3135], ["S", "4a", 0, 0.3575, 0.6849], ["S", "4a", 0, 0.4959, 0.914]], "relaxed_in": "r²SCAN+rVV10", "starting_structure": "a calculated one from the Alexandria database"}, "values": {"band_gap_eV": 1.92, "gap_type": "indirect", "valence_top_at": "Γ", "conduction_bottom_at": "zone-boundary point k = (0.5, 0.5, 0.5)", "least_direct_gap_eV": 2.19, "least_direct_gap_at": "Γ", "band_gap_with_spin_orbit_eV": 1.81, "least_direct_gap_with_spin_orbit_eV": 2.03}, "ground_state": {"method": "r²SCAN+rVV10", "program": "dft", "energy_above_hull_meV_per_atom": 6, "band_gap_eV": 1.04, "magnetic_order": "none"}, "notes_on_the_results": {"notes": ["The remaining notes are on the crystal's structure and ground state.", "Its Ce comes out tetravalent, with no moment, which is doubtful in a compound without N, O, F or Cl: in our tests Ce was trivalent in all 30 such compounds that had a gap and a measured structure, though most of their formulas ask for that. So the real crystal, if it exists, may have moments on Ce, and then a narrower gap or none, whatever the method's usual error."]}, "run_times": {"this_property": ["HSE06 single point with band energies (18 atoms, 60 k-points, bands at 4 k-points): 5.3 min on 32 vCPUs (Intel Xeon).", "HSE06 single point with band energies (18 atoms, 12 k-points, bands at 4 k-points): 1.7 min on 16 vCPUs (AMD EPYC).", "r²SCAN+SOC single point with band energies (18 atoms, 20 k-points, with a search for the band edges over many further k-points): 50 s on 16 vCPUs (Intel Xeon).", "HSE06+SOC single point with band energies (18 atoms, 12 k-points, bands at 2 k-points): 7.5 min on 32 vCPUs (Intel Xeon).", "r²SCAN single point, 2 runs (18 atoms): 33 s (24 k-points) and 75 s (96 k-points) on 4 vCPUs (Intel Xeon).", "r²SCAN single point with band energies (18 atoms, 24 k-points, bands at 48 k-points): 20 s on 16 vCPUs (Intel Xeon).", "r²SCAN single point with band energies (18 atoms, 24 k-points, bands at 18 k-points): 52 s on 4 vCPUs (Intel Xeon).", "Together these used 7.8 vCPU-hours."]}}